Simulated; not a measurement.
{"material": "P6₃/mmc WSe₂(0001) on R3m KNO₃(11-20)", "family": "junctions of semiconductors and insulators", "design": {"substrate": "KNO3", "film": "WSe2", "fit": 1}, "method": "One abrupt interface between two stoichiometric slabs in vacuum, at 0 K, with the film strained to the substrate. Indices are on the axes of each space group's standard setting. Each crystal was relaxed beforehand in r²SCAN+rVV10 in VASP. The learned potential PET-MAD ranked its faces and endings, and with D3 chose the arrangement, and but for magnetic metals and some other magnets set the film's thinning and inner displacements and each slab's far face, which DFT holds as they are. r²SCAN+rVV10 in our DFT code (PAW, 480 eV, dipole correction) relaxed up to 6 Å on each side of the interface, and the same atoms of each slab alone, for up to three pairs of endings. The values are those of the pair with the highest work of separation less the cost of its two cuts, which is the potential's less what the bare slabs gain in DFT. Band edges are those of the unstrained bulk crystals in HSE06, plus any spin–orbit shift from r²SCAN in VASP, lined up by the atoms' potentials in each slab's middle, and followed to the interface along any field there.", "check_against_measurements": {"summary": "The valence offsets were compared with published measurements on 103 pairs, whatever face was measured, and the conduction offsets on 40, many of them derived from measured gaps. They were 0.91 and 0.93 eV off (root mean square). Half of the valence offsets were within 0.38 eV, but 19 missed by over 1 eV, and the worst by 3.9 eV. Sorted afterwards, those with a face that is said to be made neutral by a partly filled plane, or with a warning of a field, did no better than predicting no change, and those with a gap of over 6 eV were about 1.2 eV off. The work and the dipole are unchecked. About a fifth of the library was added after this comparison: most of its magnets, ordered alloys and semimetals, every crystal of over 24 atoms, and those with Pr, Nd or a noble gas.", "properties": {"valence offset": {"bar": "missed, with a mean error in a change of 0.92 eV, against a bar of 0.35 and 1.76 for predicting no change", "least_change_taken_as_resolved": "0.95 eV"}, "conduction offset": {"bar": "missed, with a mean error in a change of 0.70 eV, against a bar of 0.35 and 1.42 for predicting no change", "least_change_taken_as_resolved": "0.95 eV"}}}, "warnings": ["Nothing tests how far the two crystals would react in time, or whether this interface could be grown. Other faces, endings or oxygen contents can give very different values."], "caution": "Some of these results are doubtful; see the notes after them.", "substrate": {"formula": "KNO3", "space_group": "R3m", "lattice_lengths_A": [5.436, 5.436, 8.236], "face": "(11-20)", "cells_in_the_ending": 1, "outer_planes_before_relaxing": "O, KNO at 1.1 Å, O at 2.2 Å, O at 2.7 Å", "on_the_relaxed_bare_face": "each element's outermost atom lies at a depth of 0.0 Å for O, 0.8 Å for K and 0.9 Å for N", "hse06_gap_eV": 5.05, "r2scan_rvv10_gap_without_spin_orbit_coupling_eV": 3.55, "spin_orbit_coupling_included": false, "bare_ionisation_energy_eV": 7.63, "bare_electron_affinity_eV": 2.57}, "film": {"formula": "WSe2", "space_group": "P6_3/mmc", "lattice_lengths_A": [3.299, 3.299, 13.083], "face": "(0001)", "cells_in_the_ending": 1, "outer_planes_before_relaxing": "Se, W at 1.7 Å", "on_the_relaxed_bare_face": "each element's outermost atom lies at a depth of 0.0 Å for Se and 1.7 Å for W", "note": "The lattice lengths are the unstrained crystal's, and the bare levels the strained film's.", "hse06_gap_eV": 1.42, "r2scan_rvv10_gap_without_spin_orbit_coupling_eV": 1.12, "spin_orbit_coupling_included": true, "bare_ionisation_energy_eV": 4.89, "bare_electron_affinity_eV": 3.47}, "fit": "6 cells of WSe₂(0001) on 2 of KNO₃(11-20), with [1-210] along [1-102], in 51.7 Å² and 142 atoms; the film is strained by −3.9% and −4.9% in the plane and +3.0% along its normal", "values": {"valence_offset_eV": 2.82, "conduction_offset_eV": -0.82, "work_of_separation_J_per_m2": 0.23, "shortest_distance_across_A": 3.21, "interface_dipole_eV": 0.08, "alignment": "straddling (type I), with the lower conduction edge in WSe₂ and the higher valence edge in WSe₂"}, "standard_errors": {}, "definitions": {"valence_offset_eV": "The film's valence edge less the substrate's.", "conduction_offset_eV": "The film's conduction edge less the substrate's.", "work_of_separation_J_per_m2": "The energy to part the interface into two relaxed slabs, with the film still strained.", "shortest_distance_across_A": "The shortest distance between an atom of the substrate and one of the film.", "interface_dipole_eV": "How far joining raises the film's levels against the substrate's, from where a common vacuum level puts them."}, "search": ["the learned potential PET-MAD, with D3's dispersion, relaxed 32 placings, and has a work of separation of 0.20 J/m² for this one", "KNO₃ ends, before relaxing and in one cell of its face, in O, KNO at 1.1 Å, O at 2.2 Å, O at 2.7 Å", "WSe₂ ends, before relaxing and in one cell of its face, in Se, W at 1.7 Å"], "other_endings": [], "bonding": "shortest distance across 3.21 Å (Se–O, the film's atom first); contacts within 1.17 times their covalent radii and 0.7 Å of both atoms' shortest: none", "structure": {"cell_A": [[1.253, 6.199, 0.0], [-8.34, 0.0, 0.0], [0.0, 0.0, 60.48]], "symbols": "O K N O O O K N O O O K N O O O K N O O O K N O O O K N O O O K N O O O K N O O O K N O O O K N O O O K N O O O K N O O O K N O O O K N O O Se W Se Se W Se Se W Se Se W Se Se W Se Se W Se Se W Se Se W Se Se W Se Se W Se Se W Se Se W Se Se W Se Se W Se Se W Se Se W Se Se W Se Se W Se Se W Se Se W Se Se W Se Se W Se Se W Se Se W Se", "substrate_atoms": 70, "positions_from_the_learned_potential_A": [[-0.89, 4.58, 7.9], [-0.05, 0.01, 8.76], [-0.91, 3.73, 8.83], [-0.21, 2.7, 8.76], [-1.61, 3.95, 9.85], [-2.22, 0.82, 10.41], [0.57, 3.03, 11.5], [-1.75, 0.39, 11.49], [0.46, 5.78, 11.48], [-2.21, 0.8, 12.58], [-1.58, 3.92, 13.15], [1.19, 6.13, 14.25], [-1.11, 3.5, 14.25], [-0.15, 2.68, 14.25], [-1.58, 3.92, 15.34], [-2.2, 0.82, 15.87], [0.57, 3.03, 16.97], [-1.74, 0.4, 16.97], [0.47, 5.78, 16.97], [-2.2, 0.82, 18.06], [-1.58, 3.92, 18.59], [1.19, 6.13, 19.68], [-1.11, 3.5, 19.68], [-0.15, 2.68, 19.68], [-1.58, 3.92, 20.78], [-2.2, 0.81, 21.35], [0.59, 3.06, 22.42], [-1.74, 0.41, 22.44], [0.47, 5.8, 22.47], [-2.19, 0.87, 23.52], [-1.62, 3.98, 24.09], [-0.0, 0.08, 25.12], [-0.89, 3.8, 25.09], [-0.19, 2.77, 25.18], [-0.84, 4.69, 25.98], [-5.06, 4.58, 7.9], [-4.22, 0.01, 8.76], [-5.08, 3.73, 8.83], [-4.38, 2.7, 8.76], [-5.78, 3.95, 9.85], [-6.39, 0.82, 10.41], [-3.6, 3.03, 11.5], [-5.92, 0.39, 11.49], [-3.71, 5.78, 11.48], [-6.38, 0.8, 12.58], [-5.75, 3.92, 13.15], [-2.98, 6.13, 14.25], [-5.28, 3.5, 14.25], [-4.32, 2.68, 14.25], [-5.75, 3.92, 15.34], [-6.37, 0.82, 15.87], [-3.6, 3.03, 16.97], [-5.91, 0.4, 16.97], [-3.7, 5.78, 16.97], [-6.37, 0.82, 18.06], [-5.75, 3.92, 18.59], [-2.98, 6.13, 19.68], [-5.28, 3.5, 19.68], [-4.32, 2.68, 19.68], [-5.75, 3.92, 20.78], [-6.37, 0.81, 21.35], [-3.6, 3.05, 22.42], [-5.9, 0.42, 22.44], [-3.7, 5.8, 22.46], [-6.35, 0.88, 23.52], [-5.74, 3.96, 24.12], [-4.17, 0.09, 25.14], [-5.04, 3.81, 25.15], [-4.37, 2.77, 25.31], [-4.99, 4.73, 26.01], [-6.6, 1.79, 52.58], [-0.05, 2.13, 50.85], [-6.61, 1.79, 49.13], [-0.06, 2.14, 45.77], [-6.61, 1.8, 44.05], [-0.06, 2.14, 42.33], [-6.61, 1.8, 39.04], [-0.06, 2.14, 37.31], [-6.61, 1.8, 35.59], [-0.05, 2.15, 32.23], [-6.6, 1.82, 30.52], [-0.04, 2.15, 28.78], [-1.25, 0.75, 52.58], [-3.04, 1.1, 50.85], [-1.26, 0.75, 49.13], [-3.05, 1.1, 45.77], [-1.26, 0.76, 44.05], [-3.05, 1.1, 42.33], [-1.26, 0.77, 39.04], [-3.05, 1.11, 37.31], [-1.26, 0.77, 35.59], [-3.03, 1.12, 32.23], [-1.24, 0.78, 30.51], [-3.03, 1.12, 28.79], [-2.99, 5.92, 52.58], [-6.03, 0.06, 50.85], [-2.99, 5.92, 49.13], [-6.03, 0.07, 45.77], [-3.0, 5.93, 44.05], [-6.04, 0.07, 42.33], [-3.0, 5.93, 39.04], [-6.04, 0.07, 37.31], [-3.0, 5.93, 35.59], [-6.02, 0.09, 32.23], [-2.98, 5.94, 30.51], [-6.02, 0.09, 28.8], [-5.98, 4.89, 52.58], [0.57, 5.23, 50.85], [-5.98, 4.89, 49.13], [0.57, 5.24, 45.77], [-5.99, 4.9, 44.05], [0.57, 5.24, 42.33], [-5.99, 4.9, 39.04], [0.57, 5.24, 37.31], [-5.99, 4.9, 35.59], [0.58, 5.25, 32.22], [-5.97, 4.9, 30.51], [0.59, 5.25, 28.8], [-0.63, 3.85, 52.58], [-2.42, 4.2, 50.85], [-0.63, 3.85, 49.13], [-2.42, 4.2, 45.77], [-0.63, 3.86, 44.05], [-2.42, 4.2, 42.33], [-0.63, 3.87, 39.04], [-2.42, 4.21, 37.31], [-0.63, 3.87, 35.59], [-2.41, 4.22, 32.23], [-0.62, 3.87, 30.5], [-2.41, 4.21, 28.79], [-3.61, 2.82, 52.58], [-5.4, 3.16, 50.85], [-3.62, 2.82, 49.13], [-5.41, 3.17, 45.77], [-3.62, 2.83, 44.05], [-5.41, 3.17, 42.33], [-3.62, 2.83, 39.04], [-5.41, 3.17, 37.31], [-3.62, 2.83, 35.59], [-5.39, 3.18, 32.23], [-3.61, 2.84, 30.51], [-5.4, 3.18, 28.79]], "relaxed_positions_A": [[-0.89, 4.58, 7.9], [-0.05, 0.01, 8.76], [-0.91, 3.73, 8.83], [-0.21, 2.7, 8.76], [-1.61, 3.95, 9.85], [-2.22, 0.82, 10.41], [0.57, 3.03, 11.5], [-1.75, 0.39, 11.49], [0.46, 5.78, 11.48], [-2.21, 0.8, 12.58], [-1.58, 3.92, 13.15], [1.19, 6.13, 14.25], [-1.11, 3.5, 14.25], [-0.15, 2.68, 14.25], [-1.58, 3.92, 15.34], [-2.2, 0.82, 15.87], [0.57, 3.03, 16.97], [-1.74, 0.4, 16.97], [0.47, 5.78, 16.97], [-2.2, 0.82, 18.06], [-1.58, 3.92, 18.59], [1.19, 6.13, 19.68], [-1.11, 3.5, 19.68], [-0.15, 2.68, 19.68], [-1.58, 3.92, 20.78], [-2.2, 0.8, 21.35], [0.57, 3.04, 22.42], [-1.73, 0.41, 22.44], [0.47, 5.8, 22.47], [-2.2, 0.86, 23.52], [-1.64, 3.99, 24.04], [-0.01, 0.09, 25.18], [-0.89, 3.8, 25.04], [-0.19, 2.77, 25.11], [-0.84, 4.67, 25.95], [-5.06, 4.58, 7.9], [-4.22, 0.01, 8.76], [-5.08, 3.73, 8.83], [-4.38, 2.7, 8.76], [-5.78, 3.95, 9.85], [-6.39, 0.82, 10.41], [-3.6, 3.03, 11.5], [-5.92, 0.39, 11.49], [-3.71, 5.78, 11.48], [-6.38, 0.8, 12.58], [-5.75, 3.92, 13.15], [-2.98, 6.13, 14.25], [-5.28, 3.5, 14.25], [-4.32, 2.68, 14.25], [-5.75, 3.92, 15.34], [-6.37, 0.82, 15.87], [-3.6, 3.03, 16.97], [-5.91, 0.4, 16.97], [-3.7, 5.78, 16.97], [-6.37, 0.82, 18.06], [-5.75, 3.92, 18.59], [-2.98, 6.13, 19.68], [-5.28, 3.5, 19.68], [-4.32, 2.68, 19.68], [-5.75, 3.92, 20.78], [-6.36, 0.8, 21.35], [-3.61, 3.04, 22.43], [-5.9, 0.41, 22.44], [-3.7, 5.79, 22.46], [-6.36, 0.87, 23.52], [-5.78, 3.97, 24.09], [-4.17, 0.1, 25.19], [-5.04, 3.81, 25.09], [-4.34, 2.79, 25.2], [-4.99, 4.71, 25.96], [-6.57, 1.81, 52.47], [-0.02, 2.15, 50.74], [-6.57, 1.81, 49.02], [-0.02, 2.16, 45.66], [-6.58, 1.82, 43.94], [-0.03, 2.16, 42.22], [-6.58, 1.82, 38.92], [-0.03, 2.16, 37.2], [-6.58, 1.82, 35.48], [-0.05, 2.16, 32.2], [-6.6, 1.82, 30.49], [-0.04, 2.16, 28.76], [-1.22, 0.77, 52.47], [-3.01, 1.12, 50.74], [-1.22, 0.77, 49.02], [-3.01, 1.12, 45.66], [-1.23, 0.78, 43.94], [-3.01, 1.13, 42.22], [-1.23, 0.79, 38.92], [-3.02, 1.13, 37.2], [-1.23, 0.79, 35.48], [-3.03, 1.12, 32.2], [-1.24, 0.78, 30.48], [-3.03, 1.12, 28.76], [-2.96, 5.94, 52.47], [-6.0, 0.08, 50.74], [-2.96, 5.94, 49.02], [-6.0, 0.09, 45.66], [-2.96, 5.95, 43.94], [-6.0, 0.09, 42.22], [-2.96, 5.95, 38.92], [-6.0, 0.1, 37.2], [-2.96, 5.95, 35.48], [-6.02, 0.09, 32.2], [-2.98, 5.94, 30.48], [-6.02, 0.1, 28.76], [-5.94, 4.91, 52.47], [0.61, 5.25, 50.74], [-5.95, 4.91, 49.02], [0.6, 5.26, 45.66], [-5.95, 4.92, 43.94], [0.6, 5.26, 42.22], [-5.95, 4.92, 38.92], [0.6, 5.26, 37.2], [-5.95, 4.92, 35.48], [0.58, 5.25, 32.2], [-5.97, 4.91, 30.48], [0.59, 5.26, 28.76], [-0.59, 3.87, 52.47], [-2.38, 4.22, 50.74], [-0.6, 3.87, 49.02], [-2.39, 4.22, 45.66], [-0.6, 3.88, 43.94], [-2.39, 4.22, 42.22], [-0.6, 3.89, 38.92], [-2.39, 4.23, 37.2], [-0.6, 3.89, 35.48], [-2.4, 4.22, 32.2], [-0.62, 3.88, 30.47], [-2.41, 4.22, 28.75], [-3.58, 2.84, 52.47], [-5.37, 3.18, 50.74], [-3.58, 2.84, 49.02], [-5.38, 3.19, 45.66], [-3.59, 2.85, 43.94], [-5.38, 3.19, 42.22], [-3.59, 2.85, 38.92], [-5.38, 3.2, 37.2], [-3.59, 2.85, 35.48], [-5.39, 3.19, 32.2], [-3.61, 2.85, 30.48], [-5.4, 3.18, 28.76]], "largest_force_eV_per_A": 0.048}, "notes_on_the_results": {"warnings": ["In the slab of WSe₂, the elements' potentials have shifted from the bulk's by amounts that differ by 0.28 eV, and their mean places its edges.", "The calculated cell of KNO₃ differs in shape from its measured one by over 5%, so the fit and the strains may not be the real crystal's."]}, "run_times": ["structure search with the learned potential PET-MAD and D3 (142 atoms): 290 s on 16 vCPUs (Intel Xeon).", "r²SCAN+rVV10 potentials and edges of a bulk crystal in our DFT code, 2 runs (5 to 6 atoms): 4 to 6 s each on 16 vCPUs (AMD EPYC).", "HSE06 band edges of a bulk crystal in our DFT code, 2 runs (5 to 6 atoms): 14 to 15 s each on 16 vCPUs (AMD EPYC).", "r²SCAN+rVV10 relaxation of a slab in our DFT code, 3 runs (70 to 142 atoms): 82 to 975 s each on 16 vCPUs (Intel Xeon).", "r²SCAN+rVV10 single point of a slab in our DFT code, 3 runs (70 to 142 atoms): 59 to 510 s each on 16 vCPUs (Intel Xeon)."]}